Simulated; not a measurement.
{"formula": "Cs2BaPaSe4", "space_group": "P2/m", "property": "altermagnetism and spin splitting", "method": {"name": "r²SCAN+rVV10", "program": "dft", "known_error": "Its classing of a given order agreed with a second analysis for all 137 antiferromagnets in our tests, so it is as sure as the calculated order and structure."}, "notes": ["These values belong to the calculated collinear order, which may well not be the real one, and another order would have others.", "The values leave out spin–orbit coupling.", "The remaining notes are on the crystal's structure and ground state.", "Few compounds of Pa have been made, so a missing competing phase is likelier than usual.", "A partly filled 5f shell has several states in r²SCAN, and a calculation can end in one that is up to 0.1 eV per atom above the lowest, with another gap and another ranking of the magnetic orders.", "The moments on protactinium are the spins alone, without the orbital moment, which opposes the spin and is usually as large or larger. The real moments on protactinium, and their order, may be quite different, or they may vanish.", "r²SCAN puts the filled 5f levels of protactinium too high and the empty ones too low, so the real gap may be much wider than r²SCAN's.", "With spin–orbit coupling a gap in r²SCAN+rVV10 is usually too narrow, so it needn't be nearer the real one than the gap without.", "r²SCAN+rVV10 can choose the wrong magnetic order, or give one to a crystal that really has none."], "caution": "The crystal's structure or ground state is in some doubt; see the notes after the results.", "values": {"is_altermagnet": false, "largest_spin_moment_within_a_sphere_μB": 0.98}, "structure": {"cell": {"a": 7.944, "b": 4.472, "c": 8.675, "beta": 107.16}, "sites": [["Cs", "1a", 0, 0, 0], ["Cs", "1e", 0.5, 0.5, 0], ["Ba", "1f", 0, 0.5, 0.5], ["Pa", "1g", 0.5, 0, 0.5], ["Se", "2m", 0.2698, 0, 0.696], ["Se", "2n", 0.2969, 0.5, 0.3107]], "relaxed_in": "r²SCAN+rVV10", "starting_structure": "a calculated one from the Alexandria database"}, "ground_state": {"method": "r²SCAN+rVV10", "program": "dft", "energy_above_hull_meV_per_atom": 0, "magnetic_order": "antiferromagnetic", "kind_of_order_is_decided_in_this_method": false}, "notes_on_the_results": {"notes": ["In the calculated order, spins are opposed in all of the Pa–Pa pairs at 4.47 Å. The real crystal's pattern can be another.", "It isn't an altermagnet, since a translation takes one spin's atoms to the other's, which makes the two spins' bands the same at every k-point. None of the orders that were searched is one.", "The remaining notes are on the crystal's structure and ground state.", "The magnetic order is undecided, since the lowest states are too close to rank with confidence.", "The gap depends on the order: in r²SCAN+rVV10 and on the same k-points, another state, with a net moment of 1.0 μB per formula unit, has a gap that is 0.13 eV narrower."]}}